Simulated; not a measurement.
{"formula": "CaScAlSiO6", "space_group": "C2", "property": "Seebeck coefficient against doping and temperature", "of": {"carriers": "electrons"}, "method": {"name": "Boltzmann equation at a constant relaxation time, on r²SCAN's bands with spin–orbit coupling", "program": "The DFT code and BoltzTraP2 26.3.1", "known_error": "In our only tests with gaps over 1 eV in r²SCAN, on three oxides and TiCoSb, whose gaps reach 2.2 eV, it fell short of all 14 measured coefficients, typically by a third."}, "notes": ["BoltzTraP2 interpolated the bands from 85 k-points that symmetry leaves distinct, and misses further points near the edges by about 1 meV.", "Each mass is that of one parabolic band with as many electrons and the same conductivity or Seebeck coefficient.", "The values without an axis are for grains of all orientations side by side. In so low a symmetry the axes are the conductivity's principal ones, which are found anew at each doping and temperature.", "While one sign of carrier conducts, the coefficient depends on how the relaxation time changes with energy, and not on its length. The second set of values has scattering in proportion to the density of states, which in doped crystals missed measurements by more, nearly always falling short, and sometimes had the wrong sign.", "Doping only moves the Fermi level in the static crystal's bands, which is crude at 10²¹ per cm³. Phonon drag and polarons are left out, and whether the crystal can be so doped or so heated isn't calculated.", "The remaining notes are on the crystal's structure and ground state.", "The gap in r²SCAN is typically 20 to 30% too narrow, by our tests."], "caution": "Some of these results are doubtful; see the notes after them.", "structure": {"cell": {"a": 9.913, "b": 8.987, "c": 5.466, "beta": 106.07}, "sites": [["Ca", "2a", 0, 0, 0], ["Ca", "2b", 0, 0.3779, 0.5], ["Sc", "2a", 0, 0.5903, 0], ["Sc", "2b", 0, 0.7828, 0.5], ["Al", "4c", 0.2109, 0.094, 0.5172], ["Si", "4c", 0.2071, 0.2777, 0.0146], ["O", "4c", 0.1062, 0.5935, 0.3822], ["O", "4c", 0.121, 0.7755, 0.8963], ["O", "4c", 0.1291, 0.9283, 0.4081], ["O", "4c", 0.1386, 0.4386, 0.9254], ["O", "4c", 0.146, 0.1709, 0.7626], ["O", "4c", 0.1475, 0.2117, 0.2439]], "relaxed_in": "r²SCAN", "starting_structure": "a calculated one from the Alexandria database"}, "values": {"net_doping_per_cm3": [1e+18, 1e+19, 1e+20, 1e+21], "seebeck_coefficient_microvolt_per_K": {"300 K": [-727, -528, -331, -139], "600 K": [-785, -587, -388, -190], "900 K": [-810, -611, -413, -213]}, "seebeck_coefficient_with_scattering_by_density_of_states_microvolt_per_K": {"300 K": [-688, -490, -296, -120], "600 K": [-761, -563, -365, -170], "900 K": [-794, -596, -397, -199]}, "seebeck_coefficient_by_axis_microvolt_per_K": {"best conducting": {"300 K": [-749, -550, -353, -160], "600 K": [-804, -606, -407, -207], "900 K": [-823, -624, -426, -224]}, "second": {"300 K": [-699, -501, -302, -103], "600 K": [-747, -548, -349, -149], "900 K": [-776, -577, -379, -178]}, "third": {"300 K": [-698, -500, -302, -106], "600 K": [-750, -551, -353, -153], "900 K": [-779, -580, -382, -182]}}, "conductivity_over_relaxation_time_1e18_per_ohm_m_s": {"300 K": [0.0057, 0.057, 0.57, 5.4], "600 K": [0.0049, 0.049, 0.49, 4.6], "900 K": [0.004, 0.04, 0.4, 3.7]}, "conductivity_over_relaxation_time_by_axis_1e18_per_ohm_m_s": {"best conducting": {"300 K": [0.0096, 0.096, 0.96, 10], "600 K": [0.0097, 0.097, 0.97, 9.7], "900 K": [0.0085, 0.085, 0.85, 8.2]}, "second": {"300 K": [0.004, 0.04, 0.4, 3.3], "600 K": [0.0026, 0.026, 0.26, 2.2], "900 K": [0.0018, 0.018, 0.17, 1.5]}, "third": {"300 K": [0.0036, 0.036, 0.35, 2.9], "600 K": [0.0024, 0.024, 0.23, 2.0], "900 K": [0.0016, 0.016, 0.16, 1.4]}}, "fermi_level_above_the_conduction_band_bottom_eV": {"300 K": [-0.15, -0.1, -0.03, 0.04], "600 K": [-0.36, -0.24, -0.12, 0.01], "900 K": [-0.59, -0.41, -0.23, -0.04]}, "conductivity_mass_in_electron_masses": {"300 K": [4.9, 4.9, 4.9, 5.2], "600 K": [5.7, 5.7, 5.8, 6.1], "900 K": [7.1, 7.1, 7.1, 7.6]}, "seebeck_mass_in_electron_masses": {"300 K": [6.1, 6.1, 6.0, 5.5], "600 K": [4.8, 4.8, 4.8, 4.4], "900 K": [3.9, 3.9, 3.8, 3.6]}, "highest_power_factor_over_relaxation_time_1e10_W_per_m_K2_s": {"300 K": 11, "600 K": 17, "900 K": 17}, "doping_at_that_power_factor_per_cm3": {"300 K": 7e+20, "600 K": 1e+21, "900 K": 1e+21}, "seebeck_coefficient_at_that_power_factor_microvolt_per_K": {"300 K": -169, "600 K": -190, "900 K": -213}, "gap_of_these_bands_eV": 5.34}, "ground_state": {"method": "r²SCAN", "program": "dft", "energy_above_hull_meV_per_atom": 12, "magnetic_order": "none"}, "notes_on_the_results": {"notes": ["The bands have a gap of 5.34 eV, against a gap of 5.35 eV without spin–orbit coupling.", "Within 0.3 eV of their bottom, the conduction bands have minima at the zone-boundary point k = (0, 0, 0.5) (one valley) and at the zone-boundary point k = (0, 0, 0.5) (one valley, 0.07 eV higher). Here k is in the reciprocal axes of the conventional cell. Valleys with a barrier of under 15 meV between them count as one.", "The highest power factor is sought among the dopings of 10¹⁷ to 10²¹ per cm³ that give the coefficient the carriers' own sign, and leave the Fermi level within 0.5 eV of the gap. At 600 and 900 K it is still rising at one of those limits."]}, "run_times": {"this_property": ["r²SCAN+SOC single point with band energies, 2 runs (20 atoms, 45 k-points): 53 s (bands at 74 k-points) and 66 s (bands at 51 k-points) on 16 vCPUs (AMD EPYC).", "BoltzTraP2, band interpolation and Boltzmann transport (20 atoms, 32 bands, 85 irreducible k-points): 8 s on 4 vCPUs (AMD EPYC).", "BoltzTraP2, band interpolation and search for valleys (20 atoms, 32 bands, 85 irreducible k-points): 2 s on 4 vCPUs (AMD EPYC).", "Together these used 32 vCPU-minutes."]}}